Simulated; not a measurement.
{"material": "amorphous Co₇₂P₁₇Nb₆C₅", "nominal_atomic_percent": {"C": 5.0, "Co": 72.0, "Nb": 6.0, "P": 17.0}, "how_its_cells_were_made": "The learned potential PET-OMat-S 1.0 cooled 4 melts of about 100 atoms (starting temperature 2400 to 2800 K) at 66 to 76 K/ps, with its pressure corrected to DFT's, to 45% of their starting temperature, and then to 300 K in a few ps. VASP, in r²SCAN at one k-point, with collinear spin from a ferromagnetic start, then relaxed each glass's atoms and volume at 0 K. So fast a quench leaves more disorder than a real glass has, and the composition may really crystallise or unmix.", "cell": "Number 3 of 3. One cell's values scatter about the glass's.", "atoms_in_the_cell": {"C": 5, "Co": 73, "Nb": 6, "P": 17}, "structure": {"method": "A learned potential's quench, relaxed in r²SCAN by VASP.", "cubic_cell_side_angstrom": 10.389, "positions_angstrom": {"C": [[5.23, 0.48, 8.38], [7.23, 0.49, 5.37], [9.83, 9.43, 4.96], [3.36, 3.3, 4.28], [4.39, 2.28, 0.19]], "Co": [[8.98, 0.71, 4.63], [2.89, 3.38, 10.35], [8.29, 4.98, 1.38], [7.7, 3.63, 3.29], [1.16, 7.95, 2.57], [0.78, 6.05, 4.02], [5.38, 1.01, 5.1], [1.45, 3.18, 4.08], [4.39, 9.85, 0.64], [5.13, 10.07, 2.93], [9.06, 4.74, 5.19], [7.68, 5.64, 7.07], [9.3, 8.05, 3.67], [0.05, 2.47, 6.35], [1.14, 8.64, 4.86], [3.6, 1.18, 9.19], [7.68, 2.21, 8.59], [1.69, 0.97, 7.55], [1.84, 5.45, 1.62], [7.84, 4.52, 9.52], [3.91, 0.39, 6.8], [10.0, 1.48, 8.6], [3.86, 4.39, 8.4], [5.47, 3.83, 10.24], [5.35, 2.15, 7.49], [8.0, 8.27, 7.96], [8.36, 0.66, 0.07], [2.28, 9.13, 6.98], [5.8, 4.72, 2.13], [0.7, 5.95, 8.18], [9.9, 9.28, 9.48], [1.41, 0.7, 5.18], [2.65, 9.77, 2.62], [1.09, 2.94, 1.43], [8.12, 9.84, 2.38], [9.2, 1.73, 2.3], [5.2, 2.21, 1.92], [3.07, 7.78, 1.45], [3.46, 9.74, 4.83], [4.45, 9.18, 8.48], [10.1, 6.5, 1.65], [5.28, 4.4, 6.35], [9.47, 4.11, 7.82], [3.48, 1.51, 3.68], [6.51, 10.31, 7.11], [2.99, 7.04, 8.53], [0.09, 10.02, 3.05], [5.74, 8.97, 4.98], [2.24, 9.52, 9.7], [8.1, 9.16, 5.61], [7.49, 6.9, 4.79], [3.41, 3.75, 2.44], [5.28, 3.28, 4.16], [3.01, 5.11, 4.64], [4.07, 5.72, 0.28], [5.15, 6.27, 4.36], [10.21, 9.78, 6.88], [1.95, 6.86, 6.13], [0.09, 4.83, 10.36], [1.33, 3.48, 8.34], [2.99, 1.35, 1.24], [0.35, 0.58, 0.73], [7.92, 7.5, 1.51], [0.95, 4.69, 6.15], [4.26, 7.86, 6.41], [1.14, 7.38, 10.34], [7.37, 2.8, 1.02], [9.46, 2.83, 0.07], [3.11, 7.61, 3.96], [5.41, 7.32, 1.79], [5.84, 1.34, 9.91], [10.1, 4.21, 2.66], [6.98, 1.42, 3.44]], "Nb": [[9.74, 7.07, 6.18], [3.03, 2.8, 6.35], [7.49, 2.59, 5.97], [5.69, 6.39, 8.51], [9.01, 6.7, 9.44], [6.87, 8.9, 10.16]], "P": [[8.86, 5.93, 3.35], [6.33, 3.95, 8.13], [0.81, 8.11, 8.21], [1.37, 1.29, 2.82], [3.69, 5.75, 6.7], [6.55, 0.52, 1.37], [8.4, 0.01, 8.3], [9.73, 8.78, 1.18], [1.53, 1.68, 9.7], [9.62, 2.75, 4.33], [6.53, 7.72, 6.57], [3.85, 5.94, 2.58], [2.15, 5.28, 9.65], [4.41, 7.87, 10.14], [6.64, 6.07, 0.43], [6.75, 8.27, 3.2], [6.78, 4.85, 4.9]]}}, "density": {"method": "The volume that VASP's r²SCAN gave after the learned potential's quench.", "known_error": "Against 31 measured amorphous metals it was 3% high on average, and its root-mean-square error in a change was 9%.", "g_per_cm3": 8.07}}